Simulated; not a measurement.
{"formula": "Na3Nd2ErTe6", "space_group": "C2/m", "property": "electric field gradients and quadrupole couplings", "method": {"name": "r²SCAN+rVV10", "program": "our DFT code", "known_error": "In our tests on 74 crystals, 83 quadrupole couplings of various elements lay typically 10% from the measured ones, and within 25% four times in five, though small ones can be far off."}, "notes": ["The gradients are for atoms at rest. Vzz is the tensor's principal value of largest size. A coupling is the size of eQVzz/h, for the isotope's tabulated quadrupole moment Q (Stone, IAEA, INDC(NDS)-0833, 2021). A site's number counts its element's sites in the structure's order.", "Spin–orbit coupling is left out, which can move the gradients at and beside Te. In our tests it moved some heavy elements' by next to nothing, and Bi's in Bi₂Se₃ by over half.", "Any hyperfine field from the 4f moments of Nd and Er is left out.", "The remaining notes are on the crystal's structure and ground state.", "Nd and Er are calculated as trivalent, with their 4f electrons held in the core, so those moments and levels are left out. Their PAW files are pslibrary's, regenerated with an added f projector that was set by agreement with VASP.", "The gap in r²SCAN+rVV10 is typically 20 to 30% too narrow, by our tests.", "With spin–orbit coupling a gap in r²SCAN+rVV10 is usually too narrow, so it needn't be nearer the real one than the gap without.", "The ground state's values with spin–orbit coupling are our DFT code's without it, plus the changes that VASP finds in r²SCAN, since our DFT code can't add it with our PAW files that hold 4f electrons in the core."], "caution": "The crystal's structure or ground state is in some doubt; see the notes after the results.", "values": {"sites": {"Na1": {"Vzz_1e21_V_per_m2": 0.22, "asymmetry": 0.3, "Vzz_axis": "towards a neighbouring Te", "isotope": "23Na", "quadrupole_coupling_size_MHz": 0.548, "highest_NQR_line_MHz": 0.278}, "Na2": {"Vzz_1e21_V_per_m2": -0.112, "asymmetry": 0.01, "Vzz_axis": "towards a neighbouring Te", "isotope": "23Na", "quadrupole_coupling_size_MHz": 0.281, "highest_NQR_line_MHz": 0.14}, "Nd": {"Vzz_1e21_V_per_m2": null}, "Er": {"Vzz_1e21_V_per_m2": null}, "Te1": {"Vzz_1e21_V_per_m2": 1.96, "asymmetry": 0.12}, "Te2": {"Vzz_1e21_V_per_m2": 1.87, "asymmetry": 0.06}}}, "structure": {"cell": {"a": 7.731, "b": 13.392, "c": 7.867, "beta": 109.14}, "sites": [["Na", "2a", 0, 0, 0], ["Na", "4g", 0, 0.3304, 0], ["Nd", "4h", 0, 0.1662, 0.5], ["Er", "2d", 0, 0.5, 0.5], ["Te", "4i", 0.2566, 0, 0.7398], ["Te", "8j", 0.2417, 0.338, 0.7396]], "relaxed_in": "r²SCAN+rVV10", "starting_structure": "a calculated one from the Alexandria database"}, "ground_state": {"method": "r²SCAN+rVV10", "program": "our DFT code", "energy_above_hull_meV_per_atom": 3, "magnetic_order_without_4f_moments": "none"}, "notes_on_the_results": {"notes": ["In 10²¹ V/m², Vzz comes out as +0.33 (asymmetry 0.28) at Nd and −1.52 (asymmetry 0.18) at Er. That isn't given as a value, since the 4f electrons are frozen as a round shell, which leaves out their own gradient.", "The remaining notes are on the crystal's structure and ground state.", "The ground state's band edges weren't searched for again with spin–orbit coupling, so its gap with that may be too wide."]}, "run_times": {"this_property": ["Our DFT code, r²SCAN+rVV10 single point with electric field gradients (12 atoms, 108 k-points): 6 s on 16 vCPUs (AMD EPYC)."]}}